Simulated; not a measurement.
{"title": "HF breaking the last Si–Si back bond of (*Si)Si(OH)₃, on Si(111), with one H on each top Si atom", "sort": "cleavage of the last back bond", "process": "chemical etching, by neutral molecules or atoms in a vacuum, with no ions, light or solvent", "equation": "(*Si)Si(OH)₃ + HF(g) → *SiH + SiF(OH)₃(g)", "notation": "A star marks an atom that is bound to the rest of the solid, a dot a dangling bond, and (g) one molecule or atom in the gas.", "surface": "Si(111), with one H on each top Si atom. In place of one H, a further Si atom with OH, OH and OH was bound to the surface.", "molecules": ["HF, hydrogen fluoride"], "series": [{"series": "A molecule breaks one of a surface atom's bonds (the proton's relay: none; the surface: Si(111), with one H on each top Si atom; the site: 1; the bond: to *Si (a back bond); the atom's end groups: (OH)₃; the atom's bonds to the solid: 1; the added atom: Si)", "what_changes": "the etchant", "here": "HF"}, {"series": "A molecule breaks one of a surface atom's bonds (the etchant: HF; the surface: Si(111), with one H on each top Si atom; the site: 1; the bond: to *Si (a back bond); the atom's end groups: (OH)₃; the atom's bonds to the solid: 1; the added atom: Si)", "what_changes": "the proton's relay", "here": "none"}, {"series": "A molecule breaks one of a surface atom's bonds (the etchant: HF; the proton's relay: none; the surface: Si(111), with one H on each top Si atom; the site: 1; the bond: to *Si (a back bond); the atom's bonds to the solid: 1; the added atom: Si)", "what_changes": "the atom's end groups", "here": "(OH)₃"}], "method": {"slab": "The slab was cut from the bulk crystal, with 3 bilayers and an H-capped back. The lowest bilayer and its H are held. For this record DFT relaxed all but the 27 held atoms of the slab's 78 (Si₅₅H₂₀O₃), in a periodic cell of 11.53 by 11.53 Å at 120° (1.15 nm²) that is 27.5 Å high. The cell's sides and the held atoms' places were set beforehand, with our DFT code, another plane-wave PAW code.", "dft": "Plane-wave PAW DFT in VASP 6.6.1, with a cutoff of 500 eV, a 2×2 mesh of k-points shifted from Γ by 0.5 and 0.5 of a step, Gaussian smearing of 0.01 eV and a dipole correction. Each gas is one molecule in a box, at the same cutoff. The PAW datasets are VASP's F_GW_new, H_GW, O_GW_new and Si, whose projectors are applied in real space on slabs. Structures were converged on r²SCAN+rVV10's own forces, to 0.03 eV/Å unless a doubt says otherwise, by our optimiser, in which a learned potential only chooses the next point. Each energy is then a single point from a fresh start, with its total moment held at a whole number. Where a closed shell on a slab had orbitals that polarise easily, or a narrow gap, a start with opposed moments was tried too, and a triplet if that won, if the gap was narrow or, in r²SCAN+rVV10, if one atom had filled and empty levels close together. A molecule with a small gap was tried at other total moments. Other methods began from r²SCAN+rVV10's moments, and on a slab kept an open shell's total. The lowest state is given, and that search can miss a lower one. The values in HSE06-D3(BJ), rev-vdW-DF2 and RPBE are such single points on r²SCAN+rVV10's structures, and not those methods' own minima or saddles. RPBE has no dispersion term, so can put a state that dispersion binds, as it does a large adsorbed molecule, far too high. The values on a finer k-mesh are single points on the same structures. Short launches in RPBE start each run, seed its spins, and print the charges of r²SCAN+rVV10's orbitals, which they then hold still. Their energies and forces, of which VASP can warn, aren't used. HSE06's exact exchange is on VASP's coarser grid (PRECFOCK = Fast), which by an estimate puts about 1% of such cases off by 0.02 to 0.05 eV, or over 10% of a small value.", "search": "Paths were searched with the potential PET-MAD (PET-MAD-S 1.6, learned from r²SCAN without spin), with D3(BJ) added. From 1 choice of reacting atoms it relaxed 112 poses with the bonds half made, tried to climb from 16 of them to saddles, and drove the bonds from 10 other starts, and found 23 paths, repeats included. 3 of the lowest paths were then tried in DFT. The record gives one that runs downhill from the gas if there is one, and otherwise the lowest, preferring those without side reactions. Each saddle has a negative curvature in DFT, and was followed down on both sides. A lower path, or another reaction altogether, may exist. Any barrier between the gas and the path's start wasn't searched for in DFT. Beside those counts, a second search from 40 new starts, with another learned potential, offered DFT one further path. The lowest product was also sought by a second search, from new starts.", "clusters": "A value “on a cluster” is the slab's in HSE06-D3(BJ), plus the named method's less HSE06-D3(BJ)'s on H13FO3Si5, which is cut from each structure around the reacting atoms, with H on its 9 cut bonds. A gas is its own cluster. Those runs are PySCF's, all-electron and scalar-relativistic (X2C), with density fitting and no counterpoise correction. The functionals are in x2c-TZVPPall with added diffuse functions, and the VV10 and rVV10 terms are evaluated on densities that were converged without them. CCSD(T) is on restricted Hartree–Fock orbitals in x2c-TZVPPall, with a frozen core, and without the empty natural orbitals that MP2 and HSE06 hardly fill. MP2 adds those orbitals and the step to x2c-QZVPPall with diffuse functions, without extrapolating. Whatever the cluster leaves out, such as most of a molecule's binding by dispersion, stays the hybrid's. As a test of the cut, the change from r²SCAN+rVV10 to HSE06-D3(BJ) in the barrier differs by 0.00 eV between cluster and slab, or 0% of that value. In six steps of deposition, ωB97M-V's values on a cluster lay a mean 0.07 eV (6%) from its values on the whole slab in our DFT code, mostly binding more, and 0.19 eV (25%) for one adsorption.", "zero_point_terms": "They are harmonic, from the vibrations of 13 atoms at and around the reacting bonds, with all the others held. DFT's are from central differences of 0.03 Å, which soften the turning of an X–H, so that a free H₂'s or HF's reads up to about 200i cm⁻¹. "}, "known_errors": ["Where 17 saddles from the same search were set against experiments, mostly for small molecules on silicon and metals, r²SCAN+rVV10's energy from the gas was off by 0.38 eV on average (70% of their mean size), and too low in 16. Against seven measured activation energies of eliminations from silanes, halodisilanes and germanes in the gas, r²SCAN+rVV10 with zero-point terms was off by 0.18 eV on average (8%), and missed our mark on the changes between like reactions (0.28 eV off, or about 100% of their mean size). On those molecules ωB97M-V (7%) and CCSD(T) (5%) met our marks. The highest step of one atom's removal didn't predict the measured activation energies of eight whole etches of Si and SiO₂, and missed our mark. Three of those, all by halogens or their atoms, had a stage for which no path to a stable product was found, and the other five were off by 0.8 eV on average (about 80%). These checks, and any counts of repeated searches, are from calculations in our DFT code, another code. The quickest 26 of 28 steps that were searched afresh in both codes had the same sort of outcome, though in one a search found only a part of the path. Their r²SCAN+rVV10 barriers and other energies differed by a mean 0.018 eV (under 2%), and by at most 0.05 eV but for two reaction energies (0.13 and 0.28 eV), whose searches probably found different products. The other 2 weren't compared.", "In a random 44 steps with a whole barrier, a harder search from another seed moved that by a mean 0.04 eV (3%), and lowered no highest saddle by over 0.05 eV, but in two it found only a barrier 0.3 or 0.5 eV (5 or 48%) higher. Of eight with a partial or stray path, it lowered one by 1.05 eV (75% of those barriers' mean). Of 11 with no barrier, it gave a saddle in one. ", "Energies are electronic ones, extrapolated to no smearing, with no zero-point, thermal or entropy terms and no spin–orbit coupling. They hold for this slab and coverage, and the slab's size wasn't varied for this case."], "reacting_bonds": {"mechanism_searched": "The reacting Si atom gains F, and the Si atom from which it parts gains H.", "site_and_mechanism": "directly", "bonds_to_form": ["Si72–F79", "Si46–H80"], "bonds_to_break": ["F79–H80", "Si72–Si46"]}, "outcome": "One saddle was found on the path.", "values": [{"quantity": "barrier"}, {"quantity": "saddle's energy from the gas"}, {"quantity": "reverse barrier"}, {"quantity": "adsorption energy", "definition": "The energy of the adsorbed complex less that of the reactants apart. It's negative where the gas binds, before it reacts. Only places near the reacting sites were searched.", "eV": {"r²SCAN+rVV10": -0.58, "CCSD(T) on a cluster": -0.48, "HSE06-D3(BJ)": -0.52, "rev-vdW-DF2": -0.53, "RPBE": -0.28, "ωB97M-V on a cluster": -0.51, "r²SCAN+rVV10 on a finer k-mesh": -0.58}, "agreement": "The slab's 3 methods with dispersion agree on the sign, and span 0.06 eV, or 10% of r²SCAN+rVV10's value. RPBE, without dispersion, has the same sign as r²SCAN+rVV10.", "zero_point_term_to_add_eV": {"r²SCAN+rVV10": 0.1}}, {"quantity": "reaction energy", "definition": "The energy of the products apart less that of the reactants apart. It's negative where the step releases energy. The surface after was relaxed from this path's end, and may not be in its lowest form.", "eV": {"r²SCAN+rVV10": -1.31, "CCSD(T) on a cluster": -1.28, "HSE06-D3(BJ)": -1.04, "rev-vdW-DF2": -1.11, "RPBE": -1.51, "ωB97M-V on a cluster": -1.28, "r²SCAN+rVV10 on a finer k-mesh": -1.31}, "agreement": "The slab's 3 methods with dispersion agree on the sign, and span 0.27 eV, or 21% of r²SCAN+rVV10's value. RPBE, without dispersion, has the same sign as r²SCAN+rVV10.", "zero_point_term_to_add_eV": {"r²SCAN+rVV10": 0.0}}, {"quantity": "reaction energy before anything leaves", "definition": "The energy of the path's end less that of the reactants apart.", "eV": {"r²SCAN+rVV10": -1.56, "CCSD(T) on a cluster": -1.54, "HSE06-D3(BJ)": -1.33, "rev-vdW-DF2": -1.35, "RPBE": -1.36, "ωB97M-V on a cluster": -1.55, "r²SCAN+rVV10 on a finer k-mesh": -1.56}, "agreement": "The slab's 3 methods with dispersion agree on the sign, and span 0.23 eV, or 15% of r²SCAN+rVV10's value. RPBE, without dispersion, has the same sign as r²SCAN+rVV10.", "zero_point_term_to_add_eV": {"r²SCAN+rVV10": 0.01}}, {"quantity": "desorption energy of what leaves", "definition": "The energy of the products apart less that of the path's end. It includes the surface's relaxation afterwards, and no barrier to it was searched for.", "eV": {"r²SCAN+rVV10": 0.24, "CCSD(T) on a cluster": 0.26, "HSE06-D3(BJ)": 0.29, "rev-vdW-DF2": 0.23, "RPBE": -0.14, "ωB97M-V on a cluster": 0.27, "r²SCAN+rVV10 on a finer k-mesh": 0.24}, "agreement": "The slab's 3 methods with dispersion agree on the sign, and span 0.06 eV, or 25% of r²SCAN+rVV10's value. RPBE, without dispersion, has the opposite sign to r²SCAN+rVV10.", "zero_point_term_to_add_eV": {"r²SCAN+rVV10": -0.01}}], "notes": ["A separate search over sites and conformers found no product of this equation alone that lies more than 0.05 eV below this path's."], "states": {"about": "All of these are r²SCAN+rVV10's, unless a key names another method. An atom's number is its place in the cell, and a bonded neighbour is any atom within about 1.3 times the sum of the covalent radii, which at a saddle can be a mere contact. Energies count from the surface before the step, with any arriving gas far away. An imaginary wavenumber is from DFT's curvature along a direction that the optimiser's model gave, so its size is roughly a lower limit. Stiff vibrations are the harmonic ones above 1300 cm⁻¹, of the atoms around the reacting bonds alone. A slab's gap and edges are those of the whole thin slab at its k-points, surface states and underside included, so they aren't the material's own. Those points omit Γ, so they can overstate even the slab's gap, and serve only to compare states. Where a molecule has no bound empty level, its LUMO is a state of its box. The dipole is the whole cell's, and is positive where its positive end is on top. Bader's charges are left out where their basins were doubtful, and on a slab with covalent bonds between like atoms, where their signs can mislead. Hirshfeld's are on another scale, and are usually several times smaller. ", "in_order": [{"state": "the surface before the step", "is": "a minimum", "lengths_Å": {"Si72–Si46": 2.34}, "stiff_vibrations_per_cm": [3793, 3807, 3810], "bonded_neighbours_Å": {"Si46": "Si72 2.34, Si37 2.34, Si43 2.35, Si45 2.35", "Si72": "O73 1.64, O77 1.64, O75 1.64, Si46 2.34"}, "hirshfeld_charges_e": {"Si46": -0.01, "Si72": 0.42}, "gap_eV": {"r²SCAN+rVV10": 1.43, "HSE06-D3(BJ)": 1.85}, "band_edges_from_the_vacuum_eV": {"r²SCAN+rVV10": {"highest_filled": -5.01, "lowest_empty": -3.58}, "HSE06-D3(BJ)": {"highest_filled": -5.28, "lowest_empty": -3.43}}, "dipole_e_Å": 0.03}, {"state": "the arriving gas", "is": "a molecule of HF", "lengths_Å": {"F79–H80": 0.92}, "stiff_vibrations_per_cm": [4055], "bonded_neighbours_Å": {"F79": "H80 0.92", "H80": "F79 0.92"}, "hirshfeld_charges_e": {"F79": -0.22, "H80": 0.22}, "homo_lumo_gap_eV": {"r²SCAN+rVV10": 9.72, "HSE06-D3(BJ)": 10.73}}, {"state": "the adsorbed complex", "is": "a minimum off the path, the lowest that was found with the gas whole, which may lie at another site", "energy_eV": -0.58, "lengths_Å": {"F79–H80": 0.95, "H80–O77": 1.64, "F79–H76": 1.98}, "stiff_vibrations_per_cm": [3346, 3694, 3736, 3811], "bonded_neighbours_Å": {"H76": "O75 0.97", "O77": "H78 0.97, Si72 1.67", "F79": "H80 0.95", "H80": "F79 0.95"}, "hirshfeld_charges_e": {"H76": 0.14, "O77": -0.25, "F79": -0.21, "H80": 0.13}, "gap_eV": {"r²SCAN+rVV10": 1.43, "HSE06-D3(BJ)": 1.86}, "dipole_e_Å": -0.02}, {"state": "the path's start", "is": "a minimum", "energy_eV": -0.54, "lengths_Å": {"Si72–F79": 3.32, "Si46–H80": 4.17, "F79–H80": 0.95, "Si72–Si46": 2.34}}, {"state": "the saddle", "is": "a saddle", "energy_eV": 0.97, "lengths_Å": {"Si72–F79": 2.11, "Si46–H80": 1.76, "F79–H80": 1.26, "Si72–Si46": 2.66}, "angles_deg": {"H80–F79–Si72": 57, "Si46–Si72–F79": 78, "F79–H80–Si46": 176, "Si72–Si46–H80": 42}, "imaginary_wavenumber_per_cm": 901, "stiff_vibrations_per_cm": [1411, 3723, 3823, 3828], "bonded_neighbours_Å": {"Si46": "H80 1.76, Si43 2.35, Si37 2.35, Si45 2.36, Si72 2.66", "Si72": "O77 1.62, O75 1.63, O73 1.64, H80 1.78, F79 2.11, Si46 2.66", "F79": "H80 1.26, Si72 2.11", "H80": "F79 1.26, Si46 1.76, Si72 1.78"}, "hirshfeld_charges_e": {"Si46": 0.03, "Si72": 0.48, "F79": -0.21, "H80": 0.02}, "gap_eV": {"r²SCAN+rVV10": 1.44, "HSE06-D3(BJ)": 1.86}, "dipole_e_Å": -0.12}, {"state": "the path's end", "is": "a minimum", "energy_eV": -1.56, "lengths_Å": {"Si72–F79": 1.6, "Si46–H80": 1.49, "F79–H80": 2.83, "Si72–Si46": 4.33}, "stiff_vibrations_per_cm": [2156, 3832, 3839, 3861], "bonded_neighbours_Å": {"Si46": "H80 1.49, Si37 2.34, Si45 2.34, Si43 2.35", "Si72": "F79 1.60, O75 1.62, O77 1.62, O73 1.62", "F79": "Si72 1.60", "H80": "Si46 1.49"}, "hirshfeld_charges_e": {"Si46": 0.07, "Si72": 0.57, "F79": -0.19, "H80": -0.07}, "gap_eV": {"r²SCAN+rVV10": 1.43, "HSE06-D3(BJ)": 1.85}, "dipole_e_Å": -0.08}, {"state": "the surface after the step", "is": "a minimum", "lengths_Å": {"Si46–H80": 1.5}, "stiff_vibrations_per_cm": [2143], "bonded_neighbours_Å": {"Si46": "H80 1.50, Si37 2.35, Si45 2.35, Si43 2.35", "H80": "Si46 1.50"}, "hirshfeld_charges_e": {"Si46": 0.06, "H80": -0.07}, "gap_eV": {"r²SCAN+rVV10": 1.43, "HSE06-D3(BJ)": 1.85}, "band_edges_from_the_vacuum_eV": {"r²SCAN+rVV10": {"highest_filled": -5.05, "lowest_empty": -3.62}, "HSE06-D3(BJ)": {"highest_filled": -5.27, "lowest_empty": -3.42}}, "dipole_e_Å": 0.0}, {"state": "the leaving gas", "is": "a molecule of SiH₃O₃F", "lengths_Å": {"Si72–F79": 1.59}, "stiff_vibrations_per_cm": [3861, 3866, 3870], "bonded_neighbours_Å": {"Si72": "F79 1.59, O73 1.62, O77 1.62, O75 1.62", "F79": "Si72 1.59"}, "hirshfeld_charges_e": {"Si72": 0.58, "F79": -0.22}, "homo_lumo_gap_eV": {"r²SCAN+rVV10": 7.74, "HSE06-D3(BJ)": 8.5}}]}, "structures": {"about": "Positions in Å of the reacting groups and the atoms that hold them, with the vacuum along +z. The minima and saddles are r²SCAN+rVV10's. The slab is periodic in its plane, so two bonded atoms may be printed a cell apart.", "the path's start": "Si37 5.77 5.55 13.77; Si43 1.93 5.55 13.75; Si45 3.84 2.22 13.78; Si46 3.84 4.44 14.54; Si72 3.82 4.47 16.88; O73 3.74 5.99 17.45; H74 3.26 6.65 16.95; O75 2.57 3.52 17.44; H76 1.67 3.71 17.16; O77 5.15 3.79 17.50; H78 5.08 2.86 17.77; F79 3.79 1.37 18.05; H80 3.14 2.05 17.88", "the saddle": "Si37 5.78 5.56 13.82; Si43 1.90 5.55 13.80; Si45 3.84 2.22 13.74; Si46 3.84 4.44 14.53; Si72 3.88 4.89 17.15; O73 3.89 6.49 16.79; H74 3.03 6.92 16.81; O75 2.47 4.73 17.94; H76 2.23 3.82 18.14; O77 5.35 4.72 17.80; H78 5.60 3.80 17.96; F79 3.85 2.79 17.06; H80 3.83 3.52 16.03", "the path's end": "Si37 5.77 5.55 13.75; Si43 1.92 5.55 13.79; Si45 3.84 2.21 13.77; Si46 3.86 4.43 14.51; Si72 2.26 4.34 18.54; O73 1.82 5.74 17.85; H74 0.91 5.83 17.54; O75 1.45 4.13 19.92; H76 1.63 3.35 20.45; O77 3.85 4.35 18.83; H78 4.45 4.40 18.08; F79 1.91 3.15 17.54; H80 3.90 4.44 16.01"}, "run_times": ["relaxations with the learned potential PET-MAD and D3(BJ) (78 atoms): 112 s on 8 vCPUs (AMD EPYC).", "search for the step's paths with the learned potential PET-MAD and D3(BJ) (80 atoms): 2,469 s on 16 vCPUs (AMD EPYC).", "starts for a second search with the learned potential PET-MAD and D3(BJ) (80 atoms): 271 s on 8 vCPUs (AMD EPYC).", "searches for saddles and their ends with a learned potential, and not DFT (80 atoms): 42 s on one shared H100.", "single points on a second search's paths with the learned potential PET-MAD and D3(BJ) (80 atoms): 59 s on 4 vCPUs (AMD EPYC).", "search for the lowest product with the learned potential PET-MAD and D3(BJ) (80 atoms): 119 s on 16 vCPUs (AMD EPYC).", "first guesses at the step's saddles with the learned potential PET-MAD and D3(BJ) (80 atoms): 402 s on 16 vCPUs (AMD EPYC).", "relaxations with a learned potential, and not DFT (72 atoms): 4 s on one shared H100.", "checks of the proposed structures with the learned potential PET-MAD and D3(BJ) (80 atoms): 56 s on 8 vCPUs (AMD EPYC).", "single points of a molecule or a capped cluster in HSE06-D3(BJ), ωB97M-V, r²SCAN+rVV10, in a triple-zeta basis, in PySCF, 7 runs (2 to 22 atoms): 10 to 227 s each on 8 vCPUs (AMD EPYC, Intel Xeon).", "CCSD(T) of a molecule or a capped cluster in a triple-zeta basis, with MP2 in a quadruple-zeta one, in PySCF, 4 runs (20 to 22 atoms): 569 to 1,105 s each on 16 vCPUs (AMD EPYC, Intel Xeon).", "CCSD(T) of a molecule or a capped cluster in a triple-zeta basis, with MP2 in a quadruple-zeta one, in PySCF, 3 runs (2 to 14 atoms): 10 to 68 s each on 8 vCPUs (AMD EPYC, Intel Xeon)."]}